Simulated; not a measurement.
{"film": "MoSi2", "face": "tetragonal MoSi₂(112)", "precursor": "Mo((CH3)3CN)2(N(CH3)2)2", "co_reactants": ["SiH3CH3"], "about": "A calculated cycle of thermal atomic layer deposition (ALD), in growth on one face of the film itself, so it says nothing of nucleation on another material. Its values are calculated, and use a measurement only where they say so. The precursor and the process may never have been tried, and volatility wasn't calculated. * marks an adsorbed species, (g) a gas and (s) a solid. Formulas show which atoms are joined, and no multiple bonds.", "caveat": "In rev-vdW-DF2's tests of this slab with Cl, CO and an adatom, a finer k-mesh than the energies' moved an energy of adsorption by up to 0.02 eV (1.8%), a wider cell (where the site was the same) by 0.03 eV (2.3%), and more held layers by 0.09 eV (7.4%), where the percentages are of those energies' mean size. Its outer atoms shift off their symmetric places, in patterns that lie within 0.02 eV a cell of one another. The film is taken to be this form of the crystal, though it may grow in another, or be amorphous.", "series": ["Thermal ALD on tetragonal MoSi₂(112) with SiH3CH3, in which the metal's precursor changes", "Thermal ALD on tetragonal MoSi₂(112) from Mo((CH3)3CN)2(N(CH3)2)2, in which the co-reactant changes", "Thermal ALD from Mo((CH3)3CN)2(N(CH3)2)2 and SiH3CH3, in which the film or its face changes"], "conditions": "Mo((CH3)3CN)2(N(CH3)2)2 at 10 Pa for 2 s, then SiH3CH3 at 100 Pa for 10 s, each followed by 5 s in vacuum.", "method": {"slab": "The slab was cut from the crystal at rev-vdW-DF2's lattice (a = 3.215, c = 7.867 Å), and is 8.3 Å thick, with its lowest 57% of atoms held and Si outermost. In rev-vdW-DF2 it had the lowest surface energy of 19 endings of 9 low-index faces that aren't polar, each in its smallest cell, at chemical potentials midway between those of the film's equilibria with its two neighbouring solids.", "dft": "Plane-wave PAW DFT in our DFT code. Each adsorbed fragment and each step was calculated alone on a slab about 11 to 14 Å wide. Learned potentials proposed poses and paths, and rev-vdW-DF2 gave the structures and the adsorbates' harmonic vibrations. r²SCAN+rVV10, optB88-vdW and RPBE are single points on those. optB88-vdW is close kin to rev-vdW-DF2, so their agreement shows little. RPBE has no dispersion, and can leave a molecule unbound on those structures, which acts as a false barrier to its landing, so its kinetics means little for bulky precursors.", "network": "The steps were listed by rule: the loss of each ligand, the scissions of small fragments, chosen transfers of H and of ligands, and the ways to volatile products. A step outside that list may be faster. A metal complex or silane that any of our cycles doses is taken only in the pose in which it lands, even where a step makes it on the face. Some have a form that is lower by 0.2 to about 2 eV, so such a step can be far too slow. A larger ligand breaks down only by the one or two routes that a rough search with the learned potential PET-MAD found easiest, and takes H in one order. That choice matters: for one Ru precursor, adding other cycles' carbon fragments cut the growth 7 to 600 times, and the precursor's own deposition thousands of times.", "rates": "Harmonic transition-state theory, on the adsorbates' own modes less a saddle's lowest, with those under 50 cm⁻¹ raised to that, and ideal gases with their full entropy. There's no tunnelling, and equivalent paths count once. Diffusion and a molecule's landing in its adsorbed state are assumed to have no barrier. An atom joins or leaves a solid, with no barrier, as a bare adatom. On a flat face a lone one usually lies well above the solid, so the last ligand may leave more easily at a real step or island. A metal atom can also do so with one of the face's O, as at a kink, and in a further run with one halogen. Either can give etching, which may or may not be real. Where DFT's layers of a compound film's own elements, or of Al or Zn, gather into islands, atoms also pass straight between those and the solids, which can speed etching as well as growth, though a step's values are a lone adatom's. Other atoms first have to leave theirs.", "simulation": "Our own mean-field rate equations, with 15 sites a nm² and nothing fitted to measurements, ran from the clean face for up to 100 cycles. Residues can go on building up for thousands, so even a growth that isn't marked as still changing may later fall, or stop. By-products never return, one with a metal, Si or B but no C or H leaves no faster than its vapour pressure in that functional allows (where it isn't also a reactant, and the calculated solids and 100 Pa of O2 can make it up; RPBE's is often many powers of ten above the others', and can give false etching), and the face keeps its structure. In a cycle, residues stay on top and block the face, and a solid that their chemical potentials favour is only noted. The precursor was also run by itself, on the steps that all its cycles on this face share, and once more with its metal's carbides, nitrides, oxides and phosphides free to grow and one atomic layer of the film within reach. Any carbon of its own can also become graphite, with no barrier, in a third such run, and in no other. In those three its own O, and its N except on a nitride, are crowded as its other fragments are. No other solid has a surface of its own, so the model can miss the growth of an oxide that ends a real window. The cycles ended sooner only where they repeated exactly, or were very slow to integrate. Any others are marked as still changing if their deposit varied by over 5% plus 0.005 atoms a nm² in the last 30, unless they swing. A swing's mean can depend on the time steps. The metal and each calculated compound of the film's two elements can grow, with no barrier to nucleation or to mixing, though a bare metal atom reaches a compound only through its pure solid, and one atomic layer of the earlier film can react in each cycle, or in the whole of a reactant's run by itself. Many windows rest on that depth. Si or B that nothing takes up stays adsorbed, so its dose limits itself by assumption. Bare foreign adatoms that are under 1e-20 a site name no solid, unless the face also holds islands of them, or bare carbon chains.", "crowding": "A fragment's binding weakens as in DFT's layers of it, or of one with the same two or more atoms other than H, and steeply beyond the densest, which a small cell can make too sharp for a large ligand. Any other, and NH3, is raised by the layer's spreading pressure times its van der Waals footprint, and if it's volatile by at most its binding. Any attraction in DFT's layers is left out, unless single atoms gather into islands. A gas with a calculated vapour pressure counts as volatile above 1e-4 Pa, a sharp switch that can itself start or stop the growth. Only this cycle's own layers lend their curves, so another cycle on this face may crowd the same fragment differently. A molecule that may lie on top of the layer takes almost no room, so one that evaporates slowly can pile up past a layer. A metal complex's saddle is raised as its reactants are, and any other by the mean of its two sides. There are no hydrogen bonds between unlike species, so NH3 and H2O are hindered too much. In 5678 of our rev-vdW-DF2 calculations of a fragment or a saddle in a layer of another, made after this rule was chosen, the mean rise was 0.52 eV, and 0.80 eV by this rule, whose mean error was 0.50 eV (77% of the rises' mean size). 40% of those layers were of O, CO, Cl or F, and 75% on pure metals. A full layer can jam, since a step's products need their whole size in it, which can give a false lack of growth. Growth can be very sensitive to those sizes: making one residue 7% smaller cut one cycle's a hundredfold, and giving fragments that differ only in H their own sizes, in place of one, moved some onsets by over 200 K, in several functionals alike. The model also assumes that H crowds only H, that bare metal atoms crowd only each other, that a co-reactant's own O, N, halogen, Si, B, Al or Zn species crowd only each other (but for O beside a halide or oxide precursor), and that all the rest crowd each other. In DFT's layers those groups do crowd each other. The assumption stands in for a real layer's defects and for reactions on top of it, so the groups' amounts can add up to more than a real face holds. One further run has a single group. Where a layer was calculated in two cells, and its lone fragment binds more strongly in the wider one than in the narrower, that gain is left out, as is any smaller repulsion."}, "checks_against_measurements": ["This model missed our pass mark against published processes (70% of each outcome right, and temperatures within 50 K, better than guessing their median and 75% in order). So did an earlier version, whose cases guided its changes. It ran at its own doses, on flat faces, and is fitted to no case, but wasn't built blind to any. Growth counted, self-limited or not, at any temperature that the paper tried, unless one foreign solid stayed favoured. The figures are rev-vdW-DF2's. Its new cases are too few for a pass. Of 6 processes that grew the metal, it grew it in 3, but all of those are just old cases with one more dose. In 6 that grew an oxide or a nitride, it grew no metal, but nothing else either. For 7 precursors, its temperatures of decomposition were a mean 219 K from the published ones (42% of the absolute temperature; +162 K with its sign), or 120 K (23%; +40 K) if their carbon can become graphite, against 85 K for guessing their median. Many of the published ones are only upper bounds, and one is disputed. On the old cases, which are no test of the changes, it grew the metal in 19 of the 24 that did (RPBE in 4, and rev-vdW-DF2 in 2 if every adsorbate crowds every other), and wrongly in 3 of the 11 that didn't. It was off by 78 K (16%; +58 K) in 18 lowest reported temperatures of growth, against 47 K for guessing, and by 267 K (50%; +255 K) in 8 of decomposition, or 126 K (24%; +37 K) with graphite, against 86 K. Temperatures outside 50 to 650 °C count as those ends, and without graphite 9 of the 15 precursors didn't decompose below 650 °C. Most of the processes that grew the metal burn the ligands of Ru, Rh or Ir, and none confirms the model's growth from a chloride, or of a silicide or an aluminide.", "Against the tabulated enthalpies of 26 whole reactions of 12 precursors (halides, carbonyls and RuO₄), for each molecule of precursor, the mean absolute error was 1.57 eV (47% of the mean size) in rev-vdW-DF2, 1.59 (47%) in r²SCAN+rVV10, 1.94 (57%) in optB88-vdW and 1.76 (52%) in RPBE. Every one was too far uphill in every method, so the methods' spread doesn't show this error. VASP repeated three of them in all but RPBE, and was a further 0.05 to 0.36 eV uphill (2% to 13% of the error). In rev-vdW-DF2, 93 differences between them of over 0.3 eV (5.1 on average) were 15% off, and 95% had the right sign. So rev-vdW-DF2 missed our pass mark (0.5 eV and 15%). For 3 that burn two precursors' ligands, the mean absolute error was 5.53 eV (8.9% of the mean size) in rev-vdW-DF2, 4.46 (7.1%) in r²SCAN+rVV10, 5.67 (9.1%) in optB88-vdW and 4.88 (7.8%) in RPBE. So rev-vdW-DF2 missed our pass mark (the same).", "Against 15 barriers of small molecules on Ru, Rh, Ir and NiAl, derived from measurements (three are those of functionals that match molecular beams, one of them RPBE), the mean absolute error was 0.41 eV (46% of the mean size) in rev-vdW-DF2, 0.50 (55%) in r²SCAN+rVV10, 0.35 (39%) in optB88-vdW and 0.16 (18%) in RPBE. On average rev-vdW-DF2 put the 7 from the gas 0.56 eV (77%) too low, the 5 splittings on the surface 0.29 eV (31%) too low and the 3 recombinations 0.28 eV (22%) too high. In rev-vdW-DF2, 29 differences between them of over 0.2 eV (0.87 on average) were 58% off, and 86% had the right sign. So rev-vdW-DF2 missed our pass mark (0.2 eV and 25%, with differences under 50% off and 85% right in sign). RPBE met it. Trends between faces are barely tested. No measured case had a halogen, a precursor or a large ligand, or was on Mo or a silicide.", "Against 9 binding energies of H, O and small molecules on Ru, Rh and Ir, derived from measurements, the mean absolute error was 0.33 eV (29% of the mean size) in rev-vdW-DF2, 0.49 (43%) in r²SCAN+rVV10, 0.33 (29%) in optB88-vdW and 0.29 (25%) in RPBE. In rev-vdW-DF2, all of them were too strong. RPBE's error is mostly that of NH₃ and two alkanes, which it binds too weakly or not at all. In rev-vdW-DF2, 7 differences between them of over 0.2 eV (0.61 on average) were 25% off, and 100% had the right sign. So rev-vdW-DF2 missed our pass mark (0.2 eV and 25%, with differences under 50% off and 85% right in sign). Trends between faces are barely tested. No measured case had a halogen, a precursor or a large ligand, or was on Mo or a compound."], "this_network": {"fragments": 86, "steps": {"with a saddle": 123, "with no saddle on their lowest proposed path": 5, "with an estimated top": 3}, "layers": 17}, "how_steps_are_given": "Each functional's list is the reaction energy and the barrier (electronic, in eV), and log10 of the rate constant per second at 200, 300 and 400 °C. All are for the bare face, and count from reactants that lie apart, so crowding changes them. A rate is the constant times each reactant's coverage, and a landing's is for one site at its dose's pressure. The bonds and the prefactor are rev-vdW-DF2's, and the prefactor goes with the electronic barrier at 300 °C. The lists of fastest steps rank only scissions, chosen transfers and desorption, and not additions or most other reverse steps, which may be faster.", "cycle": {"simulation": "rev-vdW-DF2's at 450 °C", "outcome": "self-limited growth, with solid Si3N4 favoured", "its last cycle's balance for each Mo atom, to two figures, without traces but with side reactions, which an endless supply of gas can make huge": "Mo((CH3)3CN)2(N(CH3)2)2(g) + 2 SiH3CH3(g) → MoSi2(s) + 2 CH3C(CH2)CH3(g) + 2 CH3NCH2(g) + 0.12 C2H2(g) + 1.8 HCN(g) + 7 H2(g) + 0.11 N2(g)", "route": "One closed route along that cycle's net flows, for one unit of MoSi2. Others run beside it, so its net reaction needn't be the balance.", "net": {"reaction": "Mo((CH3)3CN)2(N(CH3)2)2(g) + 2 SiH3CH3(g) → MoSi2(s) + 2 CH3C(CH2)CH3(g) + 2 CH3NCH2(g) + 2 HCN(g) + 7 H2(g)", "electronic energy, and free energy at 200, 300 and 400 °C with each gas at 1 bar, in eV": {"rev-vdW-DF2": [6.4, -1.24, -2.56, -3.9], "r²SCAN+rVV10": [7.2, -0.44, -1.77, -3.11], "optB88-vdW": [6.84, -0.8, -2.12, -3.46], "RPBE": [5.36, -2.28, -3.6, -4.94]}, "agreement": "The functionals agree on the sign at 300 °C, where they differ by up to 1.83 eV, or 73% of its mean size.", "by_other_methods": {"about": "Enthalpy at 298 K, partly from measurement. The gases and the solid's free atoms are in each method, in Gaussians, with rev-vdW-DF2's vibrations. The atoms condense by their elements' measured enthalpies of sublimation (CRC Handbook, 2000), and a compound forms from its elements in rev-vdW-DF2. It has no spin–orbit coupling, whose lowering of a heavy atom would put deposition further downhill. No rate or simulation uses it. Against the tabulated enthalpies of 12 reductions of gaseous halides and oxides by H₂, the mean absolute error was 0.46 eV (20% of the mean size) in ωB97M-V, 0.55 (23%) in ωB97M(2) and 0.35 (15%) in CCSD(T). So ωB97M-V missed our pass mark (0.5 eV and 15%). On the 26 reactions by which the slabs' methods were checked, the mean absolute error was 0.72 eV (21% of the mean size) in ωB97M-V, 0.85 (25%) in ωB97M(2) and 0.32 (9.4%) in CCSD(T). On the 3 that burn ligands, the mean absolute error was 1.68 eV (2.7% of the mean size) in ωB97M-V, 1.68 (2.7%) in ωB97M(2) and 0.32 (2.1%) in CCSD(T) (on the 1 that gave a value). No scored case had Rh or Ir.", "enthalpy_at_25_°C_eV": {"ωB97M-V": 4.02, "ωB97M(2)": 4.82}}}, "doses": [{"dose": "Mo((CH3)3CN)2(N(CH3)2)2", "sum": "Mo((CH3)3CN)2(N(CH3)2)2(g) + 2 Si* → MoSi2(s) + 2 CH3C(CH2)CH3(g) + 2 CH3NCH2(g) + 2 H2(g) + 2 N*", "steps": [{"step": "Mo((CH3)3CN)2(N(CH3)2)2(g) → Mo((CH3)3CN)2(N(CH3)2)2*", "rev-vdW-DF2": [-3.08, 0.0, 3.7, 3.6, 3.6], "r²SCAN+rVV10": [-3.47, 0.0, 3.7, 3.6, 3.6], "optB88-vdW": [-3.25, 0.0, 3.7, 3.6, 3.6], "RPBE": [-0.06, 0.0, -7.0, -6.8, -6.7]}, {"step": "Mo((CH3)3CN)2(N(CH3)2)2* → Mo((CH3)3CN)2(N(CH3)2)* + N(CH3)2*", "rev-vdW-DF2": [-1.5, 0.3, 9.8, 10.4, 10.8], "r²SCAN+rVV10": [-1.59, 0.36, 9.3, 9.9, 10.4], "optB88-vdW": [-1.4, 0.3, 9.8, 10.4, 10.8], "RPBE": [-1.81, 0.23, 10.6, 11.0, 11.3], "bonds_at_the_saddle": "Mo–N 3.82 Å", "log10_prefactor": 13.0}, {"step": "Mo((CH3)3CN)2(N(CH3)2)* → Mo((CH3)3CN)2* + N(CH3)2*", "rev-vdW-DF2": [-0.67, 0.38, 9.8, 10.5, 10.9], "r²SCAN+rVV10": [-0.84, 0.49, 8.6, 9.5, 10.1], "optB88-vdW": [-0.62, 0.37, 9.9, 10.6, 11.0], "RPBE": [-0.71, 0.24, 11.3, 11.7, 12.0], "bonds_at_the_saddle": "Mo–N 2.98 Å", "log10_prefactor": 13.8}, {"step": "Mo((CH3)3CN)2* → Mo((CH3)3CN)* + (CH3)3CN*", "rev-vdW-DF2": [-0.15, 1.24, -0.8, 1.5, 3.1], "r²SCAN+rVV10": [-0.09, 1.34, -1.8, 0.6, 2.4], "optB88-vdW": [-0.14, 1.24, -0.7, 1.5, 3.1], "RPBE": [-0.35, 1.39, -2.4, 0.2, 2.0], "bonds_at_the_saddle": "Mo–N 2.51 Å", "log10_prefactor": 12.4}, {"step": "Mo((CH3)3CN)* → Mo(CH3C(CH2)(CH3)N)* + H*", "rev-vdW-DF2": [-0.11, 1.04, 2.8, 4.5, 5.7], "r²SCAN+rVV10": [-0.06, 1.13, 1.9, 3.7, 5.0], "optB88-vdW": [-0.12, 1.11, 2.1, 3.9, 5.2], "RPBE": [-0.08, 1.16, 1.5, 3.5, 4.8], "bonds_at_the_saddle": "C–H 1.78 Å", "log10_prefactor": 13.7}, {"step": "Mo(CH3C(CH2)(CH3)N)* → Mo* + CH3C(CH2)(CH3)N*", "note": "Its lowest proposed path only rose, with no saddle, so the barrier is a lower bound for that path.", "rev-vdW-DF2": [-0.03, 0.88, 2.9, 4.5, 5.7], "r²SCAN+rVV10": [-0.14, 0.69, 5.0, 6.2, 7.1], "optB88-vdW": [-0.04, 0.87, 3.0, 4.6, 5.8], "RPBE": [0.33, 1.3, -1.6, 0.8, 2.5], "log10_prefactor": 12.3}, {"step": "(CH3)3CN* → CH3C(CH2)(CH3)N* + H*", "rev-vdW-DF2": [-0.4, 1.81, -5.0, -1.9, 0.3], "r²SCAN+rVV10": [-0.52, 1.79, -4.8, -1.7, 0.5], "optB88-vdW": [-0.41, 1.91, -6.0, -2.7, -0.4], "RPBE": [-0.38, 1.85, -5.4, -2.2, 0.0], "bonds_at_the_saddle": "C–H 1.47 Å", "log10_prefactor": 14.1}, {"step": "CH3C(CH2)(CH3)N* → CH3C(CH2)CH3* + N*", "times": "2", "rev-vdW-DF2": [0.18, 0.8, 5.9, 7.4, 8.4], "r²SCAN+rVV10": [0.17, 0.87, 5.2, 6.8, 7.9], "optB88-vdW": [0.14, 0.74, 6.6, 7.9, 8.8], "RPBE": [0.06, 0.57, 8.4, 9.4, 10.1], "bonds_at_the_saddle": "C–N 2.62 Å", "log10_prefactor": 14.4}, {"step": "CH3C(CH2)CH3* → CH3C(CH2)CH3(g)", "times": "2", "rev-vdW-DF2": [1.19, 1.19, 6.0, 8.1, 9.5], "r²SCAN+rVV10": [1.34, 1.34, 4.4, 6.7, 8.4], "optB88-vdW": [1.19, 1.19, 5.9, 8.0, 9.4], "RPBE": [0.23, 0.23, 13.0, 13.1, 13.1], "log10_prefactor": 18.5}, {"step": "N(CH3)2* → CH3NCH2* + H*", "times": "2", "rev-vdW-DF2": [0.32, 1.15, 1.5, 3.4, 4.7], "r²SCAN+rVV10": [0.26, 1.2, 0.9, 2.9, 4.3], "optB88-vdW": [0.31, 1.17, 1.2, 3.1, 4.5], "RPBE": [0.48, 1.32, -0.3, 1.9, 3.4], "bonds_at_the_saddle": "C–H 1.75 Å", "log10_prefactor": 13.5}, {"step": "CH3NCH2* → CH3NCH2(g)", "times": "2", "rev-vdW-DF2": [1.63, 1.63, 1.2, 4.1, 6.1], "r²SCAN+rVV10": [1.82, 1.82, -0.8, 2.5, 4.7], "optB88-vdW": [1.66, 1.66, 1.0, 3.9, 5.9], "RPBE": [0.84, 0.84, 9.7, 11.1, 12.0], "log10_prefactor": 18.5}, {"step": "2 H* → H2*", "times": "2", "rev-vdW-DF2": [0.98, 1.68, -3.9, -0.9, 1.2], "r²SCAN+rVV10": [1.19, 1.86, -5.8, -2.5, -0.1], "optB88-vdW": [1.0, 1.76, -4.7, -1.6, 0.6], "RPBE": [0.97, 1.75, -4.6, -1.5, 0.7], "bonds_at_the_saddle": "H–H 0.95 Å", "log10_prefactor": 13.8}, {"step": "H2* → H2(g)", "times": "2", "rev-vdW-DF2": [0.06, 0.06, 11.5, 11.4, 11.4], "r²SCAN+rVV10": [0.06, 0.06, 11.5, 11.5, 11.4], "optB88-vdW": [0.08, 0.08, 11.3, 11.3, 11.2], "RPBE": [-0.02, 0.0, 12.3, 12.1, 12.0], "log10_prefactor": 12.0}, {"step": "Mo* → Mo(s)", "reaction_energy_eV": {"rev-vdW-DF2": -0.7, "r²SCAN+rVV10": -0.64, "optB88-vdW": -0.71, "RPBE": -0.48}}, {"step": "1/2 Mo(s) + Si* → 1/2 MoSi2(s)", "times": "2", "reaction_energy_eV": {"rev-vdW-DF2": -0.72, "r²SCAN+rVV10": -0.85, "optB88-vdW": -0.66, "RPBE": -0.72}}]}, {"dose": "SiH3CH3", "sum": "2 SiH3CH3(g) + 2 N* → 2 HCN(g) + 5 H2(g) + 2 Si*", "steps": [{"step": "SiH3CH3(g) → SiH3CH3*", "times": "2", "rev-vdW-DF2": [-0.32, 0.0, 5.1, 5.0, 5.0], "r²SCAN+rVV10": [-0.32, 0.0, 5.1, 5.0, 5.0], "optB88-vdW": [-0.38, 0.0, 5.1, 5.0, 5.0], "RPBE": [0.14, 0.14, 1.5, 1.9, 2.3]}, {"step": "SiH3CH3* → SiH2CH3* + H*", "times": "2", "rev-vdW-DF2": [-1.07, 0.37, 8.4, 8.9, 9.3], "r²SCAN+rVV10": [-1.24, 0.36, 8.4, 9.0, 9.3], "optB88-vdW": [-1.06, 0.45, 7.5, 8.2, 8.7], "RPBE": [-1.1, 0.51, 6.9, 7.7, 8.3], "bonds_at_the_saddle": "Si–H 1.69 Å", "log10_prefactor": 12.2}, {"step": "SiH2CH3* → SiHCH3* + H*", "times": "2", "rev-vdW-DF2": [-0.33, 0.26, 8.9, 9.3, 9.6], "r²SCAN+rVV10": [-0.43, 0.24, 9.1, 9.5, 9.7], "optB88-vdW": [-0.26, 0.38, 7.6, 8.2, 8.7], "RPBE": [-0.14, 0.48, 6.6, 7.4, 8.0], "bonds_at_the_saddle": "Si–H 1.82 Å", "log10_prefactor": 11.6}, {"step": "SiHCH3* → SiCH3* + H*", "times": "2", "rev-vdW-DF2": [-0.26, 0.63, 6.6, 7.7, 8.5], "r²SCAN+rVV10": [-0.34, 0.66, 6.2, 7.4, 8.2], "optB88-vdW": [-0.17, 0.65, 6.3, 7.4, 8.3], "RPBE": [-0.31, 0.59, 7.0, 8.0, 8.8], "bonds_at_the_saddle": "Si–H 2.39 Å", "log10_prefactor": 13.2}, {"step": "SiCH3* → CH3* + Si*", "times": "2", "rev-vdW-DF2": [-0.4, 1.03, 2.2, 4.1, 5.4], "r²SCAN+rVV10": [-0.34, 1.13, 1.1, 3.1, 4.6], "optB88-vdW": [-0.42, 1.04, 2.1, 3.9, 5.3], "RPBE": [-0.43, 1.05, 2.0, 3.9, 5.2], "bonds_at_the_saddle": "C–Si 2.12 Å", "log10_prefactor": 13.1}, {"step": "CH3* → CH2* + H*", "times": "2", "rev-vdW-DF2": [0.45, 1.49, -2.2, 0.3, 2.1], "r²SCAN+rVV10": [0.42, 1.53, -2.6, 0.0, 1.8], "optB88-vdW": [0.46, 1.57, -3.0, -0.4, 1.5], "RPBE": [0.61, 1.73, -4.8, -1.8, 0.3], "bonds_at_the_saddle": "C–H 1.71 Å", "log10_prefactor": 13.4}, {"step": "CH2* → CH* + H*", "times": "2", "rev-vdW-DF2": [-0.31, 0.72, 6.7, 7.8, 8.6], "r²SCAN+rVV10": [-0.36, 0.83, 5.5, 6.9, 7.8], "optB88-vdW": [-0.34, 0.77, 6.1, 7.3, 8.2], "RPBE": [-0.26, 0.82, 5.7, 7.0, 7.9], "bonds_at_the_saddle": "C–H 1.66 Å", "log10_prefactor": 14.1}, {"step": "CH* + N* → HCN*", "times": "2", "rev-vdW-DF2": [0.86, 1.92, -7.1, -3.5, -1.0], "r²SCAN+rVV10": [0.95, 2.07, -8.7, -4.9, -2.2], "optB88-vdW": [0.93, 1.95, -7.4, -3.8, -1.3], "RPBE": [0.85, 1.91, -7.0, -3.4, -1.0], "bonds_at_the_saddle": "C–N 2.15 Å", "log10_prefactor": 13.3}, {"step": "HCN* → HCN(g)", "times": "2", "rev-vdW-DF2": [1.66, 1.66, 0.4, 3.4, 5.4], "r²SCAN+rVV10": [1.81, 1.81, -1.2, 2.0, 4.3], "optB88-vdW": [1.6, 1.6, 1.0, 3.9, 5.9], "RPBE": [0.89, 0.89, 8.6, 10.1, 11.2], "log10_prefactor": 18.0}, {"step": "2 H* → H2*", "times": "5", "values": "as above"}, {"step": "H2* → H2(g)", "times": "5", "values": "as above"}]}]}, "competing_reactions": {"fastest_steps_of_each_reactant_and_ligand": {"Mo((CH3)3CN)2(N(CH3)2)2*": [{"step": "Mo((CH3)3CN)2(N(CH3)2)2* → Mo((CH3)3CN)2(N(CH3)2)* + N(CH3)2*", "values": "as above"}, {"step": "Mo((CH3)3CN)2(N(CH3)2)2* + H* → Mo((CH3)3CN)2(N(CH3)2)* + HN(CH3)2*", "rev-vdW-DF2": [-1.14, 1.59, -2.4, 0.4, 2.4], "r²SCAN+rVV10": [-1.21, 1.73, -4.0, -0.9, 1.3], "optB88-vdW": [-0.95, 1.68, -3.4, -0.4, 1.8], "RPBE": [-1.35, 1.57, -2.3, 0.5, 2.5], "bonds_at_the_saddle": "Mo–N 3.65 Å, N–H 1.45 Å", "log10_prefactor": 14.4}, {"step": "Mo((CH3)3CN)2(N(CH3)2)2* → Mo((CH3)3CN)2(CH3NCH2)(N(CH3)2)* + H*", "rev-vdW-DF2": [0.04, 1.36, -2.2, 0.2, 1.8], "r²SCAN+rVV10": [-0.03, 1.47, -3.3, -0.8, 1.0], "optB88-vdW": [0.07, 1.39, -2.4, 0.0, 1.7], "RPBE": [-0.18, 2.11, -10.1, -6.4, -3.7], "bonds_at_the_saddle": "C–H 1.62 Å", "log10_prefactor": 12.2}, {"step": "Mo((CH3)3CN)2(N(CH3)2)2* → Mo((CH3)3CN)2(N(CH3)2)2(g)", "rev-vdW-DF2": [3.08, 3.08, -8.6, -3.1, 0.7], "r²SCAN+rVV10": [3.47, 3.47, -12.7, -6.5, -2.1], "optB88-vdW": [3.25, 3.25, -10.4, -4.6, -0.5], "RPBE": [0.06, 0.06, 13.0, 13.1, 13.1], "log10_prefactor": 24.0}], "SiH3CH3*": [{"step": "SiH3CH3* → SiH3CH3(g)", "rev-vdW-DF2": [0.32, 0.32, 11.8, 12.2, 12.4], "r²SCAN+rVV10": [0.32, 0.32, 11.8, 12.2, 12.4], "optB88-vdW": [0.38, 0.38, 11.1, 11.6, 12.0], "RPBE": [-0.14, 0.0, 13.0, 13.1, 13.1], "log10_prefactor": 15.0}, {"step": "SiH3CH3* → SiH2CH3* + H*", "values": "as above"}, {"step": "SiH3CH3* → SiH3* + CH3*", "rev-vdW-DF2": [-1.09, 1.24, -1.8, 0.4, 2.0], "r²SCAN+rVV10": [-1.25, 1.25, -1.9, 0.4, 2.0], "optB88-vdW": [-1.08, 1.35, -2.9, -0.5, 1.2], "RPBE": [-1.08, 1.48, -4.3, -1.6, 0.3], "bonds_at_the_saddle": "C–Si 2.22 Å", "log10_prefactor": 11.4}], "(CH3)3CN*": [{"step": "(CH3)3CN* → CH3C(CH2)(CH3)N* + H*", "values": "as above"}], "N(CH3)2*": [{"step": "N(CH3)2* → CH3NCH2* + H*", "values": "as above"}]}, "the_precursor_alone": {"about": "One dose and purge of the precursor on the clean face at 400 °C, in rev-vdW-DF2's simulation.", "gases_given_off_less_taken_up_per_nm2": {"CH3NCH2(g)": 9.3, "CH3C(CH2)CH3(g)": 7.7, "H2(g)": 6.6, "Mo((CH3)3CN)2(N(CH3)2)2(g)": -4.7, "(CH3)3CNH2(g)": 1.7, "HN(CH3)2(g)": 0.16, "NH3(g)": 0.027}, "left_on_each_nm2": {"N*": 7.7, "H*": 0.12}, "one_of_its_routes": "3/7 MoSi2(s) + Mo((CH3)3CN)2(N(CH3)2)2(g) → 2/7 Mo5Si3(s) + (CH3)3CNH2(g) + CH3C(CH2)CH3(g) + 2 CH3NCH2(g) + 1/2 H2(g) + N*", "steps": [{"step": "Mo((CH3)3CN)2(N(CH3)2)2(g) → Mo((CH3)3CN)2(N(CH3)2)2*", "values": "as above"}, {"step": "Mo((CH3)3CN)2(N(CH3)2)2* → Mo((CH3)3CN)2(N(CH3)2)* + N(CH3)2*", "values": "as above"}, {"step": "Mo((CH3)3CN)2(N(CH3)2)* → Mo((CH3)3CN)2* + N(CH3)2*", "values": "as above"}, {"step": "Mo((CH3)3CN)2* → Mo((CH3)3CN)* + (CH3)3CN*", "values": "as above"}, {"step": "Mo((CH3)3CN)* → Mo(CH3C(CH2)(CH3)N)* + H*", "values": "as above"}, {"step": "Mo(CH3C(CH2)(CH3)N)* → Mo* + CH3C(CH2)(CH3)N*", "values": "as above"}, {"step": "CH3C(CH2)(CH3)N* → CH3C(CH2)CH3* + N*", "values": "as above"}, {"step": "CH3C(CH2)CH3* → CH3C(CH2)CH3(g)", "values": "as above"}, {"step": "N(CH3)2* → CH3NCH2* + H*", "times": "2", "values": "as above"}, {"step": "(CH3)3CN* + H* → (CH3)3CNH*", "rev-vdW-DF2": [0.22, 1.66, -3.6, -0.7, 1.4], "r²SCAN+rVV10": [0.21, 1.71, -4.2, -1.1, 1.1], "optB88-vdW": [0.23, 1.73, -4.3, -1.2, 1.0], "RPBE": [-0.26, 1.62, -3.2, -0.3, 1.8], "bonds_at_the_saddle": "N–H 1.59 Å", "log10_prefactor": 14.0}, {"step": "(CH3)3CNH* + H* → (CH3)3CNH2*", "rev-vdW-DF2": [0.36, 1.37, -1.2, 1.2, 3.0], "r²SCAN+rVV10": [0.4, 1.5, -2.6, 0.1, 2.0], "optB88-vdW": [0.45, 1.45, -2.1, 0.5, 2.3], "RPBE": [0.4, 1.48, -2.4, 0.3, 2.1], "bonds_at_the_saddle": "N–H 1.54 Å", "log10_prefactor": 13.3}, {"step": "(CH3)3CNH2* → (CH3)3CNH2(g)", "rev-vdW-DF2": [1.37, 1.37, 3.7, 6.0, 7.6], "r²SCAN+rVV10": [1.51, 1.51, 2.2, 4.7, 6.5], "optB88-vdW": [1.41, 1.41, 3.3, 5.6, 7.3], "RPBE": [0.55, 0.55, 12.4, 13.1, 13.1], "log10_prefactor": 18.0}, {"step": "CH3NCH2* → CH3NCH2(g)", "times": "2", "values": "as above"}, {"step": "2 H* → H2*", "times": "1/2", "values": "as above"}, {"step": "H2* → H2(g)", "times": "1/2", "values": "as above"}, {"step": "Mo* → Mo(s)", "values": "as above"}, {"step": "5/7 MoSi2(s) → 1/7 Mo5Si3(s) + Si*", "times": "2", "reaction_energy_eV": {"rev-vdW-DF2": 0.59, "r²SCAN+rVV10": 0.69, "optB88-vdW": 0.53, "RPBE": 0.58}}, {"step": "1/2 Mo(s) + Si* → 1/2 MoSi2(s)", "times": "2", "values": "as above"}]}, "by_thermodynamics": {"about": "Each reactant's most favourable overall reaction by itself or with the film, whatever its rate, among the calculated solids and this network's gases, by rev-vdW-DF2's free energy at 300 °C.", "Mo((CH3)3CN)2(N(CH3)2)2": {"reaction": "13/6 MoSi2(s) + Mo((CH3)3CN)2(N(CH3)2)2(g) → Si3N4(s) + 19/6 MoC(s) + 4/3 SiC(s) + 15/2 CH4(g)", "electronic energy, and free energy at 200, 300 and 400 °C with each gas at 1 bar, in eV": {"rev-vdW-DF2": [-10.04, -14.23, -14.95, -15.66], "r²SCAN+rVV10": [-10.97, -15.16, -15.88, -16.59], "optB88-vdW": [-10.77, -14.96, -15.68, -16.39], "RPBE": [-8.23, -12.43, -13.14, -13.85]}, "agreement": "The functionals agree on the sign at 300 °C, where they differ by up to 2.74 eV, or 18% of its mean size."}, "SiH3CH3": {"reaction": "SiH3CH3(g) → SiC(s) + 3 H2(g)", "electronic energy, and free energy at 200, 300 and 400 °C with each gas at 1 bar, in eV": {"rev-vdW-DF2": [-0.01, -1.2, -1.38, -1.57], "r²SCAN+rVV10": [0.08, -1.11, -1.29, -1.48], "optB88-vdW": [0.03, -1.17, -1.35, -1.53], "RPBE": [0.6, -0.59, -0.77, -0.96]}, "agreement": "The functionals agree on the sign at 300 °C, where they differ by up to 0.61 eV, or 51% of its mean size."}}, "decomposition_in_the_gas": {"method": "Single points in Gaussian bases in our DFT code, on PBE0-D3(BJ) structures, for the single steps that a search with the learned potential OrbMol-v2 found likeliest. Saddles have transition-state theory's rates, and bonds that break without one a ceiling, from rejoining at every collision. The rates are for 10 Pa of the vapour in 100 Pa of N2, and are forward ones alone, so less is lost where the products rejoin. Surfaces, chains and routes of several steps aren't counted, and can be far faster. Against 5 measured rates of silanes' and aluminium alkyls' eliminations at high pressure, the rates were off by a mean factor of 18.1 in ωB97M-V, 19.8 in PBE0-D3(BJ) and 86.0 in r²SCAN-D4. As free-energy barriers, in ωB97M-V, 8 differences between them of over 0.2 eV (0.68 on average) were 29% off, and 100% had the right sign. So ωB97M-V missed our pass mark (tenfold, with differences under 50% off and 85% right in sign). No transition metal's rate was checked, nor the slowing at low pressure. These rates aren't in the simulation.", "Mo((CH3)3CN)2(N(CH3)2)2": {"fastest_at_400_°C": "Mo((CH3)3CN)2(N(CH3)2)2 → Mo(CH3C(CH3)N)((CH3)3CN)(N(CH3)2)2 + CH3", "log10 of a ceiling on the calculated channels' forward rate per second at 200, 300 and 400 °C": {"ωB97M-V": [-6.4, -2.9, 0.1], "PBE0-D3(BJ)": [-5.2, -2.0, 0.5], "r²SCAN-D4": [-5.2, -1.6, 1.5], "ωB97M(2)": [-6.3, -3.0, -0.6]}}, "SiH3CH3": {"fastest_at_400_°C": "SiH3CH3 → SiHCH3 + H2", "doubts": ["This molecule is one of the check's. At 915 °C and high pressure, ωB97M-V's rate for single molecules is 1.8 times too slow."], "log10 of the calculated channels' forward rate per second at 200, 300 and 400 °C": {"ωB97M-V": [-14.1, -9.2, -5.7], "PBE0-D3(BJ)": [-12.9, -8.2, -4.9], "r²SCAN-D4": [-12.6, -7.9, -4.7], "ωB97M(2)": [-15.1, -10.0, -6.4], "CCSD(T)": [-14.6, -9.5, -6.0]}}}}, "simulated_growth": {"about": "Simulated every 25 °C. Growth is the metal's atoms a nm² in the last cycle, and counts from 0.15. It's unlimited, as in chemical vapour deposition, if it's over 30 or if a dose of the precursor by itself still deposits over a quarter as much after 200 to 1,900 s of it, on the shared steps, which lack any traps or routes that this cycle's add. That deposit may then still be changing, by tenfold or more. What one reactant deposits otherwise is named at about that share, and etching is a net loss of the metal. Such rates assume an endless supply of gas. Self-limited growth needn't be saturated, since the cycle may clear the residues that stop a reactant by itself. A window is where growth is self-limited, the metal's share of the deposit is within 9 at.% of the film's, the precursor doesn't go on depositing with its residues, and no foreign solid is named. One is named only if it's favoured at the end of every dose (in unlimited growth, of the precursor's), among the elements and the incomplete set of compounds, nearly all binary, that were calculated. The face also has to hold over one atom a nm² of each of its foreign elements, even if only in whole ligands, so a solid may be favoured within a window too. Of several, the one that gains most for each of its atoms is named, though another may be more stable. Wherever growth passed those tests as self-limited, up to five cycles were also run with the precursor's dose 100 times as long, and likewise with that of any co-reactant with Al or Zn. The precursor's part of a deposit is its metal, and that co-reactant's is all the rest. Unless that part was then under 4.5 atoms a nm², or under 7.5 times the usual growth, whole runs followed with the dose 10 and 100 times as long, and one that swings gives its mean. A rise from one length to the next is steep if each usual dose's length adds over 0.15 atoms a nm², and over a quarter of the usual growth. Growth doesn't count as self-limited where that part passes 45 atoms a nm² (80 for the precursor on a metal, with a co-reactant of Si or B, or with one of Al or Zn where the precursor alone deposits under 0.15) with or after a steep rise, even if it then levels off. Where the hundredfold dose gave under 45, but over 13.5 and over 22.5 times the usual growth, a dose 1,000 times as long was run too, which counts only if its own rise is steep. All those runs start from the clean face, which a longer dose can poison sooner, so a rise can be missed. The amounts are given up to 400 °C, and not for the further runs. All four functionals put every checked deposition from a halide, a carbonyl or RuO4 too far uphill, by about half of its enthalpy's mean size, so a lack of growth, or etching, may be false even where they agree.", "doubt": "Any metal from the precursor by itself grows at this compound face's rates, though it would soon cover the face, so such growth may be false. The precursor's carbon has no sink in the model's main runs, so any that stays shuts the face, and limits the growth by assumption. A lack of deposition by the precursor alone, or a window's upper end, is therefore no sign that it's stable. In the other limit, if its carbon can also become graphite with no barrier, which may be too easy, the precursor alone first goes on depositing at 500 °C in rev-vdW-DF2. Only bare C atoms and chains become graphite, so any other fragments can jam the face, and delay that by over 100 K. Near or below the simulated amounts of N* and Si*, DFT's layers rebuild the face or react, so their saturation is unsure, and a real face may go on reacting.", "rev-vdW-DF2": {"outcomes": {"50 to 425 °C": "no growth of MoSi2, with solid Si3N4 favoured", "450 to 500 °C": "self-limited growth, with solid Si3N4 favoured", "525 °C": "self-limited growth", "550 °C": "self-limited growth, with solid SiC favoured; the precursor by itself deposits more if its residues can form MoN", "575 to 650 °C": "unlimited growth, with solid Si3N4 favoured; the precursor by itself deposits more if its residues can form MoN"}, "°C": [100, 150, 200, 250, 300, 350, 400], "Mo in a cycle": [0, 0, 0.005, 0.027, 0.017, 0.0099, 0.034], "Si in a cycle": [0, 0, 0.01, 0.054, 0.034, 0.02, 0.067], "Mo from the precursor alone, with no sink for its carbon": [0, 0, 0.011, 0.011, 0.011, 0, 0], "Mo from the precursor alone, if its residues can form solids, and its carbon graphite, with no barrier": [0, 0, 0.028, 0.023, 0.015, 0.0059, 0], "still_changing_in_the_last_cycle": "250 to 350 °C", "earlier_cycles_that_did_grow_where_the_last_doesn't,_if_ten_or_more": {"275 °C": 14, "300 °C": 19, "325 °C": 17, "350 °C": 12, "375 °C": 14, "400 °C": 13}, "C left in broken ligands by its first dose": [0, 0, 0, 0.0056, 0], "at_400_°C_where_the_cycles_give_no_growth": {"left_on_each_nm2": {"Si*": 17, "N*": 9.6}, "most_limiting_step": "2 N* → N2*, in the dose and purge of SiH3CH3. Its barrier on the bare face is 2.81 eV. Made ten times faster both ways, it raises the growth a few cycles later from 0.034 to 0.089, the most of 31 tried that pile up no residue. Over the last 20 of 200 more cycles the mean growth is 0.11 with that haste, and 0.034 without."}}, "r²SCAN+rVV10": {"outcomes": {"50 to 225 °C": "no growth of MoSi2, with solid Si3N4 favoured", "250 to 300 °C": "no growth of MoSi2, with solid Si3N4 favoured; the precursor by itself deposits more if its residues can form MoN", "325 to 500 °C": "no growth of MoSi2, with solid Si3N4 favoured", "525 °C": "self-limited growth, with solid Si3N4 favoured", "550 °C": "self-limited growth, with solid Si3N4 favoured; the precursor by itself deposits more if its residues can form MoN", "575 °C": "self-limited growth, with solid Si3N4 favoured", "600 °C": "self-limited growth, with solid SiC favoured", "625 °C": "self-limited growth, with solid SiC favoured; the precursor by itself deposits more if its residues can form MoN", "650 °C": "unlimited growth, with solid Si3N4 favoured; the precursor by itself deposits more if its residues can form MoN"}, "°C": [100, 150, 200, 250, 300, 350, 400], "Mo in a cycle": [0, 0, 0.021, 0.012, 0, 0, 0.0057], "Si in a cycle": [0, 0, 0.043, 0.024, 0.0066, 0.0053, 0.011], "Mo from the precursor alone, with no sink for its carbon": [0, 0, 0.021, 0.025, 0.0056, 0, 0], "the same if its residues can form solids": [0, 0, 0.025, 0.18, 0.85, 0, 0], "Mo from the precursor alone, if its residues can form solids, and its carbon graphite, with no barrier": [0, 0, 0.025, 0.18, 0.85, 0, 0], "still_changing_in_the_last_cycle": "175 and 225 to 300 °C", "earlier_cycles_that_did_grow_where_the_last_doesn't,_if_ten_or_more": {"250 °C": 27, "275 °C": 22, "300 °C": 15, "325 °C": 11}, "C left in broken ligands by its first dose": [0.03, 0.4, 0.033, 0, 0, 0, 0], "at_400_°C_where_the_cycles_give_no_growth": {"left_on_each_nm2": {"Si*": 17, "N*": 11, "H*": 0.18}}}, "optB88-vdW": {"outcomes": {"50 to 450 °C": "no growth of MoSi2, with solid Si3N4 favoured", "475 to 550 °C": "self-limited growth, with solid Si3N4 favoured", "575 °C": "self-limited growth", "600 °C": "self-limited growth; the precursor by itself deposits more if its residues can form MoN", "625 to 650 °C": "unlimited growth, with solid Si3N4 favoured; the precursor by itself deposits more if its residues can form MoN"}, "°C": [100, 150, 200, 250, 300, 350, 400], "Mo in a cycle": [0, 0, 0, 0.024, 0.015, 0.0072, 0.013], "Si in a cycle": [0, 0, 0.0082, 0.047, 0.03, 0.014, 0.027], "Mo from the precursor alone, with no sink for its carbon": [0, 0, 0.023, 0.0055, 0.011, 0.021, 0], "Mo from the precursor alone, if its residues can form solids, and its carbon graphite, with no barrier": [0, 0, 0.027, 0.012, 0.025, 0.006, 0], "still_changing_in_the_last_cycle": "250 to 375 °C", "earlier_cycles_that_did_grow_where_the_last_doesn't,_if_ten_or_more": {"300 °C": 18, "325 °C": 17, "350 °C": 14, "375 °C": 10}, "C left in broken ligands by its first dose": [0, 0, 0, 0, 0.011], "at_400_°C_where_the_cycles_give_no_growth": {"left_on_each_nm2": {"Si*": 17, "N*": 10, "H*": 0.097}, "most_limiting_step": "None was confirmed. Making Mo((CH3)3CN)2(N(CH3)2)2* → Mo((CH3)3CN)2(N(CH3)2)* + N(CH3)2* ten times faster both ways raises the growth a few cycles later from 0.013 to 0.036, the most of 28 tried that pile up no residue, but that gain fades. Over the last 20 of 200 more cycles the mean growth is 0.015 with that haste, and 0.012 without. No other step was followed so long."}}, "RPBE": {"outcomes": {"50 to 250 °C": "no growth of MoSi2", "275 to 300 °C": "no growth of MoSi2, with solid C favoured", "325 to 650 °C": "no growth of MoSi2"}, "°C": [100, 150, 200, 250, 300, 350, 400], "Mo in a cycle": [0, 0, 0, 0, 0, 0, 0], "Si in a cycle": [0, 0, 0, 0, 0, 0, 0], "Mo from the precursor alone, with no sink for its carbon": [0, 0, 0, 0, 0, 0, 0], "Mo from the precursor alone, if its residues can form solids, and its carbon graphite, with no barrier": [0, 0, 0, 0, 0, 0, 0], "C left in broken ligands by its first dose": [0, 0, 0, 0, 0, 0, 0], "at_400_°C_where_the_cycles_give_no_growth": {"left_on_each_nm2": {"Si*": 7.0, "H*": 0.068}, "most_limiting_step": "Mo((CH3)3CN)2(N(CH3)2)2* → Mo((CH3)3CN)2(N(CH3)2)* + N(CH3)2*, in the dose and purge of Mo((CH3)3CN)2(N(CH3)2)2. Its barrier on the bare face is 0.23 eV. Made ten times faster both ways, it raises the growth a few cycles later from 8.3e-08 to 7.5e-07, the most of 40 tried that pile up no residue. Over the last 20 of 200 more cycles the mean growth is 7.6e-07 with that haste, and 8.5e-08 without."}}, "rev-vdW-DF2, if every adsorbate crowds every other": {"50 to 275 °C": "no growth of MoSi2, with solid Si3N4 favoured", "300 to 375 °C": "no growth of MoSi2, with solid Si3N4 favoured; the precursor by itself deposits more if its residues can form MoN", "400 °C": "no growth of MoSi2, with solid Si3N4 favoured", "425 to 500 °C": "self-limited growth, with solid Si3N4 favoured", "525 to 650 °C": "no growth of MoSi2; the precursor by itself deposits more if its residues can form MoN"}}, "one_simulated_cycle": {"about": "Cycle 100 of rev-vdW-DF2's simulation at 450 °C, on each nm². Only the largest amounts are given.", "doses": [{"dose": "Mo((CH3)3CN)2(N(CH3)2)2", "gases_given_off_less_taken_up": {"CH3NCH2(g)": 0.54, "CH3C(CH2)CH3(g)": 0.54, "H2(g)": 0.53, "Mo((CH3)3CN)2(N(CH3)2)2(g)": -0.27, "N2(g)": 0.013}, "left_after_its_purge": {"Si*": 16, "N*": 9.1, "CHCC*": 0.068}, "change_in_solids": {"MoSi2(s)": 0.27}}, {"dose": "SiH3CH3", "gases_given_off_less_taken_up": {"H2(g)": 1.3, "SiH3CH3(g)": -0.54, "HCN(g)": 0.47, "C2H2(g)": 0.032, "N2(g)": 0.018}, "left_after_its_purge": {"Si*": 17, "N*": 8.6, "CHCC*": 0.068}, "change_in_solids": {}}]}, "simulated_window_up_to_400_°C": {"rev-vdW-DF2": "none", "r²SCAN+rVV10": "none", "optB88-vdW": "none", "RPBE": "none", "agreement": "No functional has one.", "rev-vdW-DF2, if every adsorbate crowds every other": "none"}}